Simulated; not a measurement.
{"formula": "KAlSiO4", "space_group": "P31c", "property": "Bader charges", "method": {"name": "r²SCAN, with Bader's analysis of the density", "program": "our DFT code", "known_error": "In our tests on over 100 crystals, our DFT code's and VASP's mean charges of an element differed by 0.01 e in the median, and by about 0.3 e at most, in perchlorates, where our DFT code's match a calculation with all the electrons."}, "notes": ["A Bader charge is not an oxidation state: in a salt it's usually smaller, and in an alloy it also counts how the atoms share the space.", "Our own script averages the atoms' charges, and gives any maximum of the density on a bond between two like atoms of a non-metal or metalloid to those atoms.", "The remaining notes are on the crystal's structure and ground state.", "The gap in r²SCAN is typically 20 to 30% too narrow, by our tests."], "values": {"mean_charges_e": {"K": 0.88, "Al": 2.58, "Si": 3.34, "O": -1.7}, "mean_basin_volumes_Å3": {"K": 19.7, "Al": 3.5, "Si": 2.7, "O": 18.1}}, "structure": {"cell": {"a": 5.147, "c": 8.774}, "sites": [["K", "2a", 0, 0, 0], ["Al", "2b", "1/3", "2/3", 0.1929], ["Si", "2b", "1/3", "2/3", 0.8107], ["O", "2b", "1/3", "2/3", 0.9951], ["O", "6c", 0.0149, 0.3909, 0.7526]], "relaxed_in": "r²SCAN", "starting_structure": "a measured one from the Crystallography Open Database"}, "ground_state": {"method": "r²SCAN", "program": "our DFT code", "energy_above_hull_meV_per_atom": 0, "magnetic_order": "none"}, "notes_on_the_results": {"notes": ["The basins leave out 2% of the cell, where the density is under 0.001 electrons per bohr³."]}, "run_times": {"this_property": ["Our DFT code, r²SCAN single point with Bader charges (14 atoms, 245 k-points): 20 s on 4 vCPUs (AMD EPYC)."]}}